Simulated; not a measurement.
{"formula": "ZrRuAu2", "space_group": "P4/mmm", "property": "Mössbauer parameters", "of": {"nucleus": "99Ru"}, "method": {"name": "r²SCAN", "program": "dft", "known_error": "In our tests its isomer shifts missed 11 measured ones by 0.06 mm/s on average, of a range of 1.9."}, "notes": ["The parameters are for atoms at rest. Velocities are for the γ ray of 89.4 keV. The coupling is eQVzz, for the excited level's tabulated quadrupole moment Q of +231 mb (Stone, IAEA, INDC(NDS)-0833, 2021).", "The isomer shift is against Ru metal, from the density at the nucleus by a straight line that is fitted to the measured shifts of 11 sites. Four of those are complex ions, which we calculated in salts of our own choice. We haven't compared this nucleus's calculated couplings with measured ones.", "Spin–orbit coupling is left out, which can move the gradients at and beside Au. In our tests it moved some heavy elements' by next to nothing, and Bi's in Bi₂Se₃ by over half."], "structure": {"cell": {"a": 3.924, "c": 4.386}, "sites": [["Zr", "1a", 0, 0, 0], ["Ru", "1c", 0.5, 0.5, 0], ["Au", "2e", 0, 0.5, 0.5]], "relaxed_in": "r²SCAN", "starting_structure": "a calculated one from the Alexandria database"}, "values": {"sites": {"Ru": {"isomer_shift_mm_per_s": -0.5, "quadrupole_coupling_mm_per_s": -0.49, "Vzz_1e21_V_per_m2": -6.32, "asymmetry": 0, "Vzz_axis": "along c"}}}, "ground_state": {"method": "r²SCAN", "program": "dft", "energy_above_hull_meV_per_atom": 63, "magnetic_order": "none"}, "notes_on_the_results": {"notes": ["By Löwdin's projections, Ru's d orbitals hold 7.62 electrons, and dxy + dx²−y² − (dxz + dyz)/2 − dz² is +0.06, with z along the axis of Vzz. These counts move charge from anions to cations, so they compare only between sites with like neighbours, and to about 0.03 electron. A positive imbalance makes Vzz more positive, but uneven p orbitals, which aren't counted, often outweigh it."]}, "run_times": {"this_property": ["r²SCAN single point with electric field gradients (4 atoms, 14,400 k-points): 15 s on 16 vCPUs (AMD EPYC).", "r²SCAN single point with electric field gradients (4 atoms, 5,850 k-points): 18 s on 4 vCPUs (AMD EPYC).", "r²SCAN single point (4 atoms, 3,136 k-points): 22 s on 4 vCPUs (AMD EPYC).", "Together these used 6.7 vCPU-minutes."]}}